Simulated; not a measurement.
{"formula": "Ti6CuAl5", "space_group": "Cmmm", "property": "magnetic moments under pressure", "method": {"name": "r²SCAN, from cells of slightly less and more volume with the shape and atoms relaxed, at 0 K", "program": "dft", "known_error": "In our tests of r²SCAN on three strongly magnetic metals, the net moment's fall with pressure was within 12% of the measured one in two of them, but three times too small in YFe₂, and in 29 crystals whose d ln m/d ln V was 1 or more, another meta-GGA found no magnetic order in half, and typically differed by a factor of two in the rest."}, "notes": ["The remaining notes are on the crystal's structure and ground state.", "r²SCAN can give a metal moments that are too large, or that the real one lacks, and can choose the wrong order."], "structure": {"cell": {"a": 3.935, "b": 11.742, "c": 8.264}, "sites": [["Ti", "4k", 0, 0, 0.2522], ["Ti", "8n", 0, 0.3337, 0.2434], ["Cu", "2b", 0.5, 0, 0], ["Al", "2c", 0.5, 0, 0.5], ["Al", "4i", 0, 0.1584, 0], ["Al", "4j", 0, 0.1675, 0.5]], "relaxed_in": "r²SCAN", "starting_structure": "a calculated one from the Alexandria database"}, "values": {"log_moment_slope_with_log_volume": 0.98, "hydrostatic_bulk_modulus_GPa": 117}, "ground_state": {"method": "r²SCAN", "program": "dft", "energy_above_hull_meV_per_atom": 12, "magnetic_order": "antiferromagnetic"}, "notes_on_the_results": {"notes": ["With 2% less and more volume (steps of 0.02 in ln V), and the shape and atoms relaxed, in the same magnetic order, the pressure changes by +2.43 and −2.24 GPa, which is a bulk modulus of 117 GPa. Each 1% of volume changes a by 0.32%, b by 0.37% and c by 0.31%.", "The integral of the spin density's size, which is 0.53 μB per atom, changes by −1.94% when squeezed and by +1.98% when stretched, so d ln m/d ln V is 0.98."]}, "run_times": {"this_property": ["r²SCAN relaxation in a fixed cell, 8 runs (12 atoms, 432 k-points, spin-polarised): from 41 s (3 steps) to 75 s (2 steps) on 16 vCPUs, summing to 7.5 min."]}}